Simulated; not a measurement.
{"formula": "DyZnAl", "space_group": "P6_3/mmc", "property": "Bader charges", "method": {"name": "r²SCAN, with Bader's analysis of the density", "program": "our DFT code", "known_error": "In our tests on ten compounds of lanthanides with 4f in the core, our DFT code's charge on the lanthanide was 0.03 to 0.08 e higher than VASP's, and no other element's differed by more."}, "notes": ["A Bader charge is not an oxidation state: in a salt it's usually smaller, and in an alloy it also counts how the atoms share the space.", "Our own script averages the atoms' charges, and gives any maximum of the density on a bond between two like atoms of a non-metal or metalloid to those atoms.", "Electrons between the atoms, as in an electride, count as an atom's unless the density has a maximum there.", "The remaining notes are on the crystal's structure and ground state.", "A real form can lie above another if it is made at high pressure or temperature. DFT can also misrank two forms, as r²SCAN puts rutile above anatase, and hcp Co above bcc.", "Dy is calculated as trivalent, with its 4f electrons held in the core, so their moment and levels are left out. Its PAW file is pslibrary's, regenerated with an added f projector that was set by agreement with VASP."], "caution": "The crystal's structure or ground state is in some doubt; see the notes after the results.", "values": {"mean_charges_e": {"Dy": 1.42, "Zn": -1.45, "Al": 0.03}, "mean_basin_volumes_Å3": {"Dy": 18.0, "Zn": 24.3, "Al": 19.1}}, "structure": {"cell": {"a": 4.432, "c": 7.213}, "sites": [["Dy", "2a", 0, 0, 0], ["Zn", "2c", "1/3", "2/3", 0.25], ["Al", "2d", "1/3", "2/3", 0.75]], "relaxed_in": "r²SCAN", "starting_structure": "a calculated one from the Materials Project"}, "ground_state": {"method": "r²SCAN", "program": "our DFT code", "energy_above_hull_meV_per_atom": 13, "magnetic_order_without_4f_moments": "none"}, "notes_on_the_results": {"notes": ["The remaining notes are on the crystal's structure and ground state.", "Another structure of this formula, one built by analogy with a form of SmZnAl, in space group C2/m, lies 6 meV per atom below the crystal."]}, "run_times": {"this_property": ["Our DFT code, r²SCAN single point with Bader charges (6 atoms, 847 k-points): 15 s on 4 vCPUs (AMD EPYC)."]}}